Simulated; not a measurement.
{"formula": "ZrNbO4", "space_group": "C2/m", "property": "band gap under pressure", "method": {"name": "r²SCAN, from cells of slightly less and more volume with the shape and atoms relaxed, at 0 K", "program": "dft", "known_error": "In our tests of r²SCAN on nine mostly stiff crystals without moments, the gap's dE/d ln V was on average 1.0 eV from the measured one and its dE/dP 7 meV per GPa, though a soft crystal's error per GPa can be many times that."}, "caution": "Some of these results are doubtful; see the notes after them.", "values": {"gap_slope_with_pressure_meV_per_GPa": -8.0, "gap_slope_with_log_volume_eV": 1.45, "least_direct_gap_slope_with_log_volume_eV": 0.79, "hydrostatic_bulk_modulus_GPa": 182}, "structure": {"cell": {"a": 13.451, "b": 3.884, "c": 6.87, "beta": 110.43}, "sites": [["Zr", "4i", 0.1924, 0, 0.2674], ["Nb", "4i", 0.0924, 0, 0.6643], ["O", "4i", 0.0561, 0, 0.334], ["O", "4i", 0.1416, 0, 0.9729], ["O", "4i", 0.2578, 0, 0.6501], ["O", "4i", 0.3732, 0, 0.3351]], "relaxed_in": "r²SCAN", "starting_structure": "a calculated one from the Open Quantum Materials Database"}, "ground_state": {"method": "r²SCAN", "program": "dft", "energy_above_hull_meV_per_atom": 110, "band_gap_eV": 0.3, "magnetic_order": "none"}, "notes_on_the_results": {"notes": ["With 1% less and more volume (steps of 0.01 in ln V), and the shape and atoms relaxed, the pressure changes by +1.85 and −1.78 GPa, which is a bulk modulus of 182 GPa. Each 1% of volume changes a by 0.35%, b by 0.27% and c by 0.38%, and the angles too.", "The r²SCAN gap changes by −14 meV when squeezed and by +15 meV when stretched, so dE/d ln V is 1.45 eV and dE/dP is −8.0 meV per GPa.", "The least direct gap changes by −8 meV when squeezed and by +8 meV when stretched, so its dE/d ln V is 0.79 eV and its dE/dP is −4.4 meV per GPa.", "A slope of under 1 eV in the volume is within the method's error, so even its sign is unsure.", "The remaining notes are on the crystal's structure and ground state.", "Another structure of this formula, one from the Materials Project in space group C2/c, lies 30 meV per atom below the crystal.", "In r²SCAN, a gap as narrow as this crystal's is often half the real one, or less."]}, "run_times": {"this_property": ["r²SCAN relaxation in a fixed cell, 9 runs (12 atoms, 240 k-points): from 7 s (3 steps) to 36 s (6 steps) on 16 vCPUs, summing to 2.5 min.", "r²SCAN single point with band energies, 3 runs (12 atoms, bands at 216 k-points): from 7 s to 12 s (both of those: 144 k-points) on 16 vCPUs, summing to 30 s.", "Together these used 49 vCPU-minutes."]}}